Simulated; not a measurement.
{"formula": "Fe0.25Zr0.75Pt3", "space_group": "Pm-3m", "property": "random alloy", "of": {"alloy": "Fe1-xZrxPt3", "x": 0.75}, "method": {"name": "r²SCAN on a special quasirandom cell of 64 atoms, at 0 K and without the entropy of mixing", "program": "The DFT code, and icet 4.0 for the arrangement", "known_error": "We have no test on such alloys, and in our tests on eight alloys of two metals, the mixing energy missed the measured or fitted one by 17 meV per atom on average, and by 48 in Cu–Au."}, "notes": ["In our tests on metals, r²SCAN made strong magnets' moments 14% too large on average, and gave moments to many that have no magnetic order, which can also shift a mixing energy.", "Spin–orbit coupling is left out, though it is strong on Pt, and can change or remove the moments, and with them the order and any gap.", "The cell holds only 4 Fe atoms, so it is a rough stand-in for a random alloy.", "The distances are means over each shared site's 12 nearest atoms.", "The formation energy is relative to ω-Zr (lower in r²SCAN than its usual form), ferromagnetic bcc Fe and fcc Pt.", "r²SCAN puts the magnetic metals Cr, Fe and Co too low in energy beside many of their compounds, so one that has been made can seem unstable, most of all where that element is among its competing phases. In our tests, the formation energies of CoSb, Co₂P, Zr₂Co, HfCo₂, FeGe, FeSi and Cr₃Si lay about 0.1 to 0.2 eV per atom above measured ones, but those of Pt's alloys with Cr or Fe (CrPt₃, FePt, FePt₃ and Fe₃Pt) lay about as far below."], "values": {"mixing_energy_meV_per_atom": -3.5, "interaction_parameter_eV_per_shared_site": -0.074, "formation_energy_eV_per_atom": -0.907, "net_spin_moment_μB_per_atom": null, "mean_sizes_of_spin_moments_in_atomic_spheres_μB": {"Fe": 3.69, "Pt": 0.06}, "density_g_per_cm3": 17.45, "volume_Å3_per_atom": 15.89, "volume_above_vegards_law_percent": 0.2, "mean_nearest_neighbour_distances_Å": {"Fe–Pt": 2.8, "Zr–Pt": 2.83}}, "structure": {"cell": {"a": 3.991}, "sites": [[{"Fe": 0.25, "Zr": 0.75}, "1a", 0, 0, 0], ["Pt", "3c", 0, 0.5, 0.5]], "relaxed_in": "r²SCAN", "starting_structure": "one between the relaxed FePt3 and ZrPt3, both begun in the structure of FePt3, which is a measured one from the Crystallography Open Database"}, "ground_state": {"method": "r²SCAN", "program": "dft", "energy_above_hull_meV_per_atom": 6}, "notes_on_the_results": {"notes": ["Among measured and predicted phases the hull is of ZrPt3 (P6_3/mmc) and FePt3 (Pm-3m), and lies 9 meV per atom below the end members in this structure, from which the mixing energy is taken.", "The mixing energy takes the end members on the cell's own k-points, and would be −3.4 meV per atom with them on their usual meshes. In our tests on small cells of metals, the k-points left errors of up to 4 meV per atom in the mixing energy.", "The cell's spins were started in the antiferromagnetic order that was found for FePt3. No other start was tried, so a lower state may exist, and a real alloy's spins may be disordered. The mixing energy is taken from each end member's own lowest state, which for ZrPt3 has no moments.", "The cell's net moment of 0.16 μB per atom doesn't count as a value, since it depends on how this one arrangement shares the atoms between the two directions of spin.", "The structure is the supercell's average, in FePt3's symmetry, and the atoms lie up to 0.04 Å from its sites. A learned potential took the relaxation's first steps, and DFT finished it."]}, "run_times": {"this_property": ["r²SCAN single point, 9 runs: from 4 s (4 atoms, 686 k-points, light settings) to 11 s (8 atoms, 432 k-points, spin-polarised, light settings) on 4 vCPUs, summing to 79 s.", "r²SCAN single point, 3 runs (spin-polarised): from 13 s (16 atoms, 256 k-points, light settings) to 81 s (16 atoms, 864 k-points) on 16 vCPUs, summing to 2.0 min.", "r²SCAN relaxation (4 atoms, 686 k-points, spin-polarised, 5 steps): 7 s on 4 vCPUs (AMD EPYC).", "r²SCAN relaxation, 3 runs (spin-polarised, 5 steps): from 15 s (4 atoms, 3,456 k-points) to 44 s (8 atoms, 300 k-points) on 16 vCPUs, summing to 90 s.", "r²SCAN single point (4 atoms, 686 k-points, spin-polarised, light settings): 10 s on 4 vCPUs (AMD EPYC).", "r²SCAN single point with band energies (8 atoms, 1,728 k-points, bands at 175 k-points, spin-polarised): 30 s on 16 vCPUs (AMD EPYC).", "r²SCAN single point with density of states (8 atoms, 144 k-points, 1,152-point k-mesh for the density of states, spin-polarised): 19 s on 4 vCPUs (AMD EPYC).", "r²SCAN+SOC single point with density of states (8 atoms, 144 k-points, 1,152-point k-mesh for the density of states): 2.0 min on 16 vCPUs (Intel Xeon).", "The learned potential PET-MAD, first guess at the structure, which DFT may not use (4 atoms): 10 s on 4 vCPUs (AMD EPYC).", "r²SCAN single point, 6 runs: from 4 s (4 atoms, 686 k-points, light settings) to 29 s (8 atoms, 1,000 k-points, spin-polarised) on 4 vCPUs (AMD EPYC), summing to 58 s.", "r²SCAN single point (64 atoms, 5×5×5 k-mesh, spin-polarised): 20 min on 16 vCPUs (AMD EPYC).", "r²SCAN relaxation, 2 runs (4 atoms, 4 steps): 8 s (9×9×9 k-mesh) and 15 s (3,456 k-points) on 4 vCPUs (AMD EPYC).", "r²SCAN relaxation (64 atoms, 60 k-points, spin-polarised, 4 steps): 8.2 min on 16 vCPUs (AMD EPYC).", "r²SCAN single point with band energies (4 atoms, 686 k-points, bands at 140 k-points): 9 s on 4 vCPUs (AMD EPYC).", "The learned potential PET-OMat, relaxations of the shaken end members, with the choice of their supercell (64 atoms): 21 s on 4 vCPUs (AMD EPYC).", "icet and the learned potential PET-OMat, search for a special quasirandom structure, and its relaxation to start DFT from (64 atoms): 26 s on 4 vCPUs (AMD EPYC).", "Together these used 9.3 vCPU-hours.", "Of these, the runs added for a random alloy's supercell (methods run: r²SCAN, a learned potential) used 8.8 vCPU-hours.", "A calculation may also rest on runs that weren't added for it.", "Its runs, timed or not, include those on its pure end members."]}}